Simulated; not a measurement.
{"material": "TaAl₃ on 6H-SiC(000-1)", "family": "contacts to silicon carbide", "design": {"semiconductor": "6H-SiC", "face": "(000-1)", "contact": "TaAl3"}, "name": "TaAl₃ on 6H-SiC(000-1)", "semiconductor": "6H-SiC", "semiconductor_face": "(000-1)", "contact": "TaAl3", "contact_structure": "relaxed from COD 4312726", "contact_space_group": "I4/mmm", "spin": "none, so any magnetic order is left out", "terminating_element": null, "segregated_element": null, "method": "Periodic cells of alternating semiconductor and contact, each with two interfaces and its own orientation of the contact, which takes the strain. The learned potential PET-MAD chose each cell's endings and arrangement. Our DFT code then relaxed all but the semiconductor's middle in r²SCAN (PAW, 480 eV). A barrier joins r²SCAN's Fermi level to the bulk's HSE06 band edges through the electrostatic potential in that middle, with spin–orbit coupling in the valence edge. It is the named face's, and the interface energy is the mean of that face's and the opposite one's. The interface energy is against the bulk semiconductor and the strained contact, whose strain energy is the learned potential's, at the chemical potentials given, which are in the middle of any range that is left free, and against the pure element for any added atoms. That with no reservoir has each cell at the potentials that favour it least, of those that the two crystals allow. A relaxation has settled once its forces are under 0.12 eV/Å and the next step promises under 0.03 eV, or once they are under 0.35 eV/Å and two steps have gained under 0.03 eV.", "check_against_measurements": {"summary": "This method failed its comparison with measurements on such contacts. Against 8 published barriers of cleanly laid or reacted contacts on bare 6H-SiC, it was 0.39 eV off (root mean square), and 0.18 eV too high on average. Seven more, on oxygen-covered 3C-SiC, were 0.71 eV too low. Over all 15, the difference between two contacts was 0.51 eV off, which is worse than the 0.41 eV of predicting none, and had the right sign in only 12 of 23 pairs that differ by 0.2 eV or more. Most compounds, and interface energies, are unchecked. The calculated gaps are 0.11 to 0.14 eV under the measured ones in Hara's thesis (Kyoto University). So these values are this method's, and aren't known to be a real contact's.", "properties": {}}, "notes": ["with one cell, the barrier is that of the arrangement found, and another search could give a different one", "on this polar face the barrier is rough, as the potential's slope in the semiconductor's middle is followed in a straight line to the face", "every interface is clean and at 0 K; the search lets the outer 3 to 4 Å of each crystal mix, which for a reactive metal can take up most or all of the contact, as that may be only 11 Å thick", "the search is short and can miss the lowest arrangement, and the barriers have no image lowering or band bending", "the k-mesh is shifted to leave out the zone's centre, so states at a band's very edge aren't sampled; a negative barrier means that the Fermi level lies in the band, and its size is rough", "VASP supplied the band edges' small steps from the k-mesh to the true extrema, and the spin–orbit shift", "the search could add or remove outer atoms, so the element that meets the contact needn't be the one that usually ends this face"], "electron_barrier_eV": 1.93, "hole_barrier_eV": 0.98, "hse06_band_gap_eV": 2.91, "interface_energy_J_per_m2": 1.68, "interface_energy_with_no_reservoir_J_per_m2": 1.93, "values_are": "means over the cells", "cells_without_a_result": 0, "barrier_standard_error_eV": 0.27, "barrier_standard_error_is": "from the 0.27 eV by which such a contact's cells usually scatter", "chemical_potentials_against_the_elements_eV": {"Si": -0.36, "C": -0.36, "Ta": -0.74, "Al": -0.25}, "cells": [{"contact_face": "(001)", "contact_strains_percent": [2.1, -1.8], "area_angstrom2": 73.8, "formula": "C81Al53Si82Ta15", "electron_barrier_eV": 1.93, "hole_barrier_eV": 0.98, "interface_energy_J_per_m2": 1.68, "rough_electron_barrier_at_the_opposite_face_eV": 1.15, "k_mesh": [6, 2, 1], "largest_force_eV_per_angstrom": 0.111, "relaxation_settled": true, "thickest_mixed_layer_angstrom": 0.1, "contact_atoms": 68, "contact_atoms_over_3.6_angstrom_from_the_semiconductors": 46, "structure_from_the_learned_potential": {"lattice_angstrom": [[4.615, 2.664, 0.0], [-9.23, 10.658, 0.0], [0.191, -3.8, 37.771]], "species": ["Ta", "Ta", "Al", "Ta", "Al", "Al", "Al", "Ta", "Al", "Ta", "Si", "Al", "Al", "Al", "Al", "Al", "Al", "Al", "Al", "Al", "Si", "Si", "Si", "Si", "Si", "Si", "Si", "Si", "Si", "C", "C", "C", "C", "C", "C", "C", "C", "C", "Si", "Si", "Si", "Si", "Si", "Si", "Si", "Si", "Si", "C", "C", "C", "C", "C", "C", "C", "C", "C", "Si", "Si", "Si", "Si", "Si", "Si", "Si", "Si", "Si", "C", "C", "C", "C", "C", "C", "C", "C", "C", "Si", "Si", "Si", "Si", "Si", "Si", "Si", "Si", "Si", "C", "C", "C", "C", "C", "C", "C", "C", "C", "Si", "Si", "Si", "Si", "Si", "Si", "Si", "Si", "Si", "C", "C", "C", "C", "C", "C", "C", "C", "C", "Si", "Si", "Si", "Si", "Si", "Si", "Si", "Si", "Si", "C", "C", "C", "C", "C", "C", "C", "C", "C", "Si", "Si", "Si", "Si", "Si", "Si", "Si", "Si", "Si", "C", "C", "C", "C", "C", "C", "C", "C", "C", "Si", "Si", "Si", "Si", "Si", "Si", "Si", "Si", "Si", "C", "C", "C", "C", "C", "C", "C", "C", "C", "Si", "Si", "Si", "Si", "Si", "Si", "Si", "Si", "Si", "C", "C", "C", "C", "C", "C", "C", "C", "C", "Al", "Al", "Al", "Al", "Al", "Al", "Al", "Al", "Al", "Ta", "Ta", "Ta", "Al", "Al", "Al", "Al", "Al", "Ta", "Ta", "Al", "Al", "Al", "Al", "Al", "Al", "Al", "Al", "Al", "Al", "Ta", "Ta", "Ta", "Ta", "Ta", "Al", "Al", "Al", "Al", "Al", "Al", "Al", "Al", "Al", "Al", "Al", "Al", "Al", "Al", "Al"], "cartesian_positions_angstrom": [[-5.583, 8.659, -14.905], [-4.661, 12.39, -14.902], [-6.972, 11.062, -14.873], [0.868, 2.823, -14.885], [-0.522, 5.189, -14.865], [3.176, 4.145, -14.856], [-3.272, 9.989, -14.868], [-2.849, 3.888, -14.88], [-4.193, 6.282, -14.859], [-1.867, 7.578, -14.862], [-0.023, 7.094, -12.907], [2.731, 2.199, -12.867], [-7.435, 9.268, -12.864], [-1.446, 9.486, -12.869], [1.347, 4.668, -12.86], [0.357, 0.983, -12.853], [-5.065, 10.484, -12.849], [-0.994, 3.357, -12.83], [-3.726, 8.101, -12.834], [-2.345, 5.737, -12.803], [0.0, 7.114, -10.431], [-1.539, 4.431, -10.425], [-3.103, 7.11, -10.422], [-4.626, 9.78, -10.401], [-0.004, 1.748, -10.4], [3.056, 1.793, -10.388], [1.539, 4.441, -10.39], [-7.688, 9.759, -10.388], [-1.537, 9.758, -10.392], [-1.533, 6.225, -9.802], [-3.085, 3.565, -9.79], [0.002, 3.543, -9.771], [-4.612, 6.204, -9.774], [-4.625, 11.561, -9.76], [-3.083, 8.89, -9.761], [-6.145, 8.87, -9.759], [-7.686, 11.533, -9.748], [3.069, 3.566, -9.744], [-1.534, 6.223, -7.886], [-3.075, 3.563, -7.879], [-0.0, 3.55, -7.872], [-4.61, 6.216, -7.875], [-3.079, 8.884, -7.869], [-4.618, 11.551, -7.864], [-6.149, 8.88, -7.864], [-7.692, 11.544, -7.861], [3.076, 3.558, -7.86], [0.003, 5.333, -7.265], [-1.536, 7.994, -7.26], [-3.07, 5.335, -7.258], [-3.078, 10.661, -7.25], [-1.542, 2.673, -7.251], [-4.612, 7.99, -7.249], [1.537, 2.666, -7.247], [-6.152, 10.656, -7.244], [-4.617, 13.325, -7.242], [-6.151, 10.658, -5.348], [-4.613, 7.993, -5.351], [-3.075, 10.659, -5.35], [-3.074, 5.331, -5.355], [-1.536, 7.994, -5.355], [-1.539, 2.668, -5.351], [0.001, 5.332, -5.357], [0.001, 0.001, -5.347], [1.539, 2.666, -5.349], [1.54, 0.889, -4.719], [-6.151, 8.881, -4.72], [-4.613, 11.546, -4.719], [-4.613, 6.216, -4.724], [-3.074, 8.881, -4.723], [1.538, 6.219, -4.724], [-1.537, 6.218, -4.724], [3.077, 3.555, -4.72], [0.0, 3.556, -4.723], [1.538, 0.888, -2.831], [-6.153, 8.882, -2.831], [-4.615, 11.546, -2.831], [-4.615, 6.217, -2.831], [-3.077, 8.882, -2.831], [1.538, 6.217, -2.831], [-1.538, 6.217, -2.831], [3.077, 3.553, -2.831], [0.0, 3.553, -2.831], [0.0, 1.776, -2.204], [-7.692, 9.77, -2.204], [-6.153, 12.434, -2.204], [-1.538, 9.77, -2.204], [-4.615, 9.77, -2.204], [0.0, 7.105, -2.204], [-3.077, 7.105, -2.204], [1.538, 4.441, -2.204], [-1.538, 4.441, -2.204], [0.0, 1.776, -0.317], [-7.692, 9.77, -0.317], [-6.153, 12.434, -0.317], [-1.538, 9.77, -0.317], [-4.615, 9.77, -0.317], [0.0, 7.105, -0.317], [-3.077, 7.105, -0.317], [1.538, 4.441, -0.317], [-1.538, 4.441, -0.317], [-6.153, 10.658, 0.307], [-4.615, 7.993, 0.307], [-3.077, 10.658, 0.307], [-3.077, 5.329, 0.307], [-1.538, 7.993, 0.307], [-1.538, 2.664, 0.307], [0.0, 5.329, 0.307], [0.0, 0.0, 0.307], [1.538, 2.664, 0.307], [-6.153, 10.658, 2.2], [-4.615, 7.993, 2.2], [-3.077, 10.658, 2.2], [-3.077, 5.329, 2.2], [-1.538, 7.993, 2.2], [-1.538, 2.664, 2.2], [0.0, 5.329, 2.2], [0.0, 0.0, 2.2], [1.538, 2.664, 2.2], [0.0, 1.776, 2.831], [-7.692, 9.77, 2.831], [-6.153, 12.434, 2.831], [-1.538, 9.77, 2.831], [-4.615, 9.77, 2.831], [0.0, 7.105, 2.831], [-3.077, 7.105, 2.831], [1.538, 4.441, 2.831], [-1.538, 4.441, 2.831], [-0.002, 1.771, 4.725], [-7.694, 9.768, 4.726], [-6.156, 12.43, 4.73], [-1.538, 9.77, 4.72], [-4.615, 9.77, 4.725], [0.002, 7.104, 4.719], [-3.074, 7.104, 4.719], [1.54, 4.436, 4.724], [-1.536, 4.437, 4.72], [1.534, 0.883, 5.356], [-6.154, 8.881, 5.346], [-4.616, 11.545, 5.358], [-4.614, 6.218, 5.339], [-3.075, 8.88, 5.343], [1.54, 6.215, 5.342], [-1.536, 6.214, 5.339], [3.077, 3.548, 5.358], [0.002, 3.547, 5.345], [-1.533, 6.21, 7.23], [-4.614, 6.22, 7.231], [-3.079, 3.553, 7.234], [-3.072, 8.875, 7.236], [0.001, 3.544, 7.24], [-6.156, 8.882, 7.241], [-7.7, 11.537, 7.257], [-4.618, 11.544, 7.26], [3.076, 3.546, 7.26], [-3.079, 5.334, 7.842], [0.004, 5.318, 7.846], [-1.529, 7.983, 7.848], [-4.616, 7.997, 7.852], [-3.073, 10.646, 7.858], [-1.544, 2.668, 7.86], [-6.16, 10.655, 7.869], [1.536, 2.654, 7.871], [-4.621, 13.316, 7.905], [-3.085, 5.351, 9.744], [0.007, 5.314, 9.748], [-1.513, 7.97, 9.75], [-4.613, 8.004, 9.756], [-3.054, 10.628, 9.761], [-1.552, 2.691, 9.765], [-6.158, 10.652, 9.777], [1.534, 2.657, 9.776], [4.61, 2.659, 9.839], [-1.529, 6.185, 10.354], [-3.109, 3.583, 10.359], [-4.621, 6.24, 10.358], [-3.046, 8.841, 10.364], [-6.158, 8.88, 10.371], [0.002, 3.544, 10.371], [-4.604, 11.504, 10.387], [3.054, 3.584, 10.391], [-7.688, 11.544, 10.417], [-3.369, 3.961, 12.314], [-4.332, 11.14, 12.313], [2.726, 3.949, 12.309], [-2.83, 8.421, 12.316], [-1.394, 5.857, 12.334], [-4.803, 6.533, 12.339], [0.053, 3.337, 12.372], [-6.239, 9.049, 12.375], [-7.668, 11.538, 12.418], [-0.781, 7.526, 14.361], [-1.696, 3.758, 14.387], [-4.488, 8.63, 14.395], [-3.091, 6.196, 14.382], [-2.167, 9.947, 14.396], [-0.35, 1.306, 14.407], [0.6, 5.101, 14.395], [-5.815, 11.084, 14.436], [-8.077, 9.693, 14.474], [1.91, 2.708, 14.477], [0.118, 3.244, 16.548], [-5.39, 12.863, 16.563], [-2.629, 8.06, 16.507], [-3.546, 4.33, 16.506], [-6.292, 9.149, 16.552], [2.424, 4.582, 16.539], [-7.7, 11.528, 16.581], [-4.938, 6.733, 16.51], [-1.239, 5.656, 16.509], [-3.982, 10.477, 16.541], [-3.087, 6.194, 18.629], [0.595, 5.134, 18.646], [-5.845, 11.001, 18.671], [-2.156, 9.928, 18.645], [-0.329, 1.401, 18.671], [-1.71, 3.796, 18.642], [1.978, 2.732, 18.662], [-4.464, 8.596, 18.64], [-0.781, 7.527, 18.625], [-8.152, 9.665, 18.663], [-1.238, 5.661, 20.749], [2.445, 4.601, 20.758], [-3.999, 10.461, 20.757], [-4.934, 6.728, 20.741], [-7.705, 11.531, 20.765], [-3.547, 4.333, 20.747], [0.136, 3.268, 20.758], [-6.308, 9.134, 20.756], [-2.625, 8.054, 20.743], [-5.401, 12.859, 20.762]]}, "structure_relaxed_in_r2scan": {"lattice_angstrom": [[4.615, 2.664, 0.0], [-9.23, 10.658, 0.0], [0.215, -3.801, 37.88]], "species": ["Ta", "Ta", "Al", "Ta", "Al", "Al", "Al", "Ta", "Al", "Ta", "Si", "Al", "Al", "Al", "Al", "Al", "Al", "Al", "Al", "Al", "Si", "Si", "Si", "Si", "Si", "Si", "Si", "Si", "Si", "C", "C", "C", "C", "C", "C", "C", "C", "C", "Si", "Si", "Si", "Si", "Si", "Si", "Si", "Si", "Si", "C", "C", "C", "C", "C", "C", "C", "C", "C", "Si", "Si", "Si", "Si", "Si", "Si", "Si", "Si", "Si", "C", "C", "C", "C", "C", "C", "C", "C", "C", "Si", "Si", "Si", "Si", "Si", "Si", "Si", "Si", "Si", "C", "C", "C", "C", "C", "C", "C", "C", "C", "Si", "Si", "Si", "Si", "Si", "Si", "Si", "Si", "Si", "C", "C", "C", "C", "C", "C", "C", "C", "C", "Si", "Si", "Si", "Si", "Si", "Si", "Si", "Si", "Si", "C", "C", "C", "C", "C", "C", "C", "C", "C", "Si", "Si", "Si", "Si", "Si", "Si", "Si", "Si", "Si", "C", "C", "C", "C", "C", "C", "C", "C", "C", "Si", "Si", "Si", "Si", "Si", "Si", "Si", "Si", "Si", "C", "C", "C", "C", "C", "C", "C", "C", "C", "Si", "Si", "Si", "Si", "Si", "Si", "Si", "Si", "Si", "C", "C", "C", "C", "C", "C", "C", "C", "C", "Al", "Al", "Al", "Al", "Al", "Al", "Al", "Al", "Al", "Ta", "Ta", "Ta", "Al", "Al", "Al", "Al", "Al", "Ta", "Ta", "Al", "Al", "Al", "Al", "Al", "Al", "Al", "Al", "Al", "Al", "Ta", "Ta", "Ta", "Ta", "Ta", "Al", "Al", "Al", "Al", "Al", "Al", "Al", "Al", "Al", "Al", "Al", "Al", "Al", "Al", "Al"], "cartesian_positions_angstrom": [[-5.607, 8.659, -14.939], [-4.684, 12.383, -14.93], [-7.0, 11.066, -14.889], [0.836, 2.821, -14.931], [-0.563, 5.184, -14.941], [3.153, 4.138, -14.887], [-3.293, 9.978, -14.902], [-2.874, 3.879, -14.923], [-4.206, 6.288, -14.913], [-1.891, 7.576, -14.934], [-0.051, 7.104, -12.924], [2.756, 2.16, -12.857], [-7.513, 9.301, -12.86], [-1.462, 9.509, -12.88], [1.326, 4.63, -12.873], [0.318, 1.063, -12.839], [-5.083, 10.404, -12.846], [-1.061, 3.406, -12.86], [-3.7, 8.059, -12.852], [-2.371, 5.743, -12.85], [0.01, 7.115, -10.43], [-1.526, 4.415, -10.43], [-3.104, 7.122, -10.434], [-4.633, 9.807, -10.391], [0.014, 1.724, -10.389], [3.057, 1.801, -10.38], [1.539, 4.444, -10.4], [-7.672, 9.748, -10.38], [-1.526, 9.761, -10.396], [-1.528, 6.221, -9.817], [-3.079, 3.564, -9.785], [0.012, 3.529, -9.769], [-4.605, 6.206, -9.772], [-4.621, 11.575, -9.743], [-3.085, 8.902, -9.766], [-6.134, 8.868, -9.746], [-7.671, 11.522, -9.732], [3.069, 3.57, -9.736], [-1.531, 6.22, -7.893], [-3.072, 3.56, -7.882], [0.006, 3.543, -7.872], [-4.605, 6.214, -7.878], [-3.078, 8.889, -7.872], [-4.615, 11.558, -7.856], [-6.142, 8.878, -7.86], [-7.682, 11.537, -7.852], [3.077, 3.56, -7.857], [0.005, 5.329, -7.266], [-1.534, 7.994, -7.264], [-3.066, 5.332, -7.259], [-3.074, 10.663, -7.244], [-1.54, 2.673, -7.247], [-4.606, 7.987, -7.247], [1.543, 2.661, -7.241], [-6.143, 10.653, -7.234], [-4.615, 13.33, -7.233], [-6.149, 10.656, -5.344], [-4.611, 7.99, -5.351], [-3.075, 10.659, -5.348], [-3.072, 5.33, -5.357], [-1.536, 7.992, -5.358], [-1.539, 2.668, -5.351], [0.001, 5.33, -5.358], [0.0, 0.002, -5.343], [1.54, 2.664, -5.347], [1.541, 0.888, -4.718], [-6.15, 8.879, -4.72], [-4.613, 11.547, -4.718], [-4.612, 6.215, -4.726], [-3.074, 8.88, -4.724], [1.538, 6.219, -4.726], [-1.536, 6.217, -4.727], [3.076, 3.556, -4.72], [0.0, 3.554, -4.724], [1.538, 0.888, -2.831], [-6.153, 8.882, -2.831], [-4.615, 11.546, -2.831], [-4.615, 6.217, -2.831], [-3.077, 8.882, -2.831], [1.538, 6.217, -2.831], [-1.538, 6.217, -2.831], [3.077, 3.553, -2.831], [0.0, 3.553, -2.831], [0.0, 1.776, -2.204], [-7.692, 9.77, -2.204], [-6.153, 12.434, -2.204], [-1.538, 9.77, -2.204], [-4.615, 9.77, -2.204], [0.0, 7.105, -2.204], [-3.077, 7.105, -2.204], [1.538, 4.441, -2.204], [-1.538, 4.441, -2.204], [0.0, 1.776, -0.317], [-7.692, 9.77, -0.317], [-6.153, 12.434, -0.317], [-1.538, 9.77, -0.317], [-4.615, 9.77, -0.317], [0.0, 7.105, -0.317], [-3.077, 7.105, -0.317], [1.538, 4.441, -0.317], [-1.538, 4.441, -0.317], [-6.153, 10.658, 0.307], [-4.615, 7.993, 0.307], [-3.077, 10.658, 0.307], [-3.077, 5.329, 0.307], [-1.538, 7.993, 0.307], [-1.538, 2.664, 0.307], [0.0, 5.329, 0.307], [0.0, 0.0, 0.307], [1.538, 2.664, 0.307], [-6.153, 10.658, 2.2], [-4.615, 7.993, 2.2], [-3.077, 10.658, 2.2], [-3.077, 5.329, 2.2], [-1.538, 7.993, 2.2], [-1.538, 2.664, 2.2], [0.0, 5.329, 2.2], [0.0, 0.0, 2.2], [1.538, 2.664, 2.2], [0.0, 1.776, 2.831], [-7.692, 9.77, 2.831], [-6.153, 12.434, 2.831], [-1.538, 9.77, 2.831], [-4.615, 9.77, 2.831], [0.0, 7.105, 2.831], [-3.077, 7.105, 2.831], [1.538, 4.441, 2.831], [-1.538, 4.441, 2.831], [-0.001, 1.774, 4.723], [-7.693, 9.77, 4.724], [-6.154, 12.433, 4.728], [-1.539, 9.771, 4.719], [-4.616, 9.772, 4.724], [0.001, 7.107, 4.718], [-3.075, 7.106, 4.718], [1.54, 4.44, 4.723], [-1.537, 4.44, 4.719], [1.535, 0.886, 5.351], [-6.155, 8.883, 5.344], [-4.615, 11.548, 5.354], [-4.615, 6.22, 5.338], [-3.076, 8.881, 5.341], [1.539, 6.218, 5.34], [-1.536, 6.216, 5.338], [3.078, 3.551, 5.352], [0.001, 3.55, 5.343], [-1.534, 6.214, 7.226], [-4.614, 6.223, 7.226], [-3.078, 3.557, 7.23], [-3.072, 8.879, 7.231], [0.002, 3.55, 7.234], [-6.155, 8.885, 7.236], [-7.695, 11.543, 7.248], [-4.616, 11.546, 7.253], [3.077, 3.552, 7.25], [-3.079, 5.339, 7.841], [0.004, 5.324, 7.846], [-1.529, 7.986, 7.843], [-4.616, 8.001, 7.848], [-3.071, 10.649, 7.858], [-1.542, 2.674, 7.856], [-6.158, 10.658, 7.864], [1.539, 2.661, 7.863], [-4.618, 13.322, 7.89], [-3.083, 5.351, 9.736], [0.007, 5.321, 9.743], [-1.52, 7.976, 9.74], [-4.616, 8.004, 9.746], [-3.055, 10.637, 9.757], [-1.546, 2.691, 9.756], [-6.16, 10.654, 9.766], [1.537, 2.66, 9.765], [4.617, 2.669, 9.812], [-1.529, 6.192, 10.35], [-3.102, 3.584, 10.352], [-4.623, 6.24, 10.351], [-3.051, 8.848, 10.359], [-6.156, 8.885, 10.373], [0.008, 3.547, 10.368], [-4.607, 11.516, 10.364], [3.064, 3.585, 10.375], [-7.684, 11.55, 10.406], [-3.297, 3.968, 12.292], [-4.341, 11.28, 12.283], [2.724, 3.868, 12.29], [-2.913, 8.419, 12.294], [-1.352, 5.916, 12.313], [-4.845, 6.471, 12.317], [0.01, 3.351, 12.352], [-6.187, 9.058, 12.359], [-7.67, 11.54, 12.399], [-0.787, 7.525, 14.4], [-1.695, 3.78, 14.411], [-4.491, 8.589, 14.423], [-3.092, 6.189, 14.314], [-2.18, 9.927, 14.337], [-0.363, 1.329, 14.411], [0.604, 5.121, 14.332], [-5.803, 11.055, 14.428], [-8.074, 9.688, 14.478], [1.904, 2.705, 14.479], [0.116, 3.255, 16.554], [-5.392, 12.858, 16.556], [-2.644, 8.056, 16.533], [-3.541, 4.326, 16.527], [-6.296, 9.128, 16.561], [2.42, 4.574, 16.543], [-7.702, 11.524, 16.574], [-4.943, 6.714, 16.534], [-1.241, 5.669, 16.529], [-3.983, 10.474, 16.549], [-3.089, 6.191, 18.674], [0.59, 5.128, 18.685], [-5.853, 10.987, 18.704], [-2.159, 9.922, 18.69], [-0.324, 1.402, 18.7], [-1.715, 3.793, 18.649], [1.986, 2.73, 18.662], [-4.468, 8.59, 18.666], [-0.784, 7.527, 18.657], [-8.162, 9.657, 18.668], [-1.25, 5.662, 20.8], [2.446, 4.598, 20.792], [-4.009, 10.462, 20.81], [-4.934, 6.719, 20.804], [-7.701, 11.519, 20.808], [-3.549, 4.328, 20.792], [0.135, 3.262, 20.794], [-6.312, 9.125, 20.813], [-2.629, 8.06, 20.807], [-5.401, 12.854, 20.796]]}}], "notes_on_the_results": {"notes": ["the search could add or remove atoms at the chemical potentials given, as if from a reservoir, and the interface energy includes what that gained; had the two crystals been their only source, with pure elements left over, the same cells would give 1.93 J/m², or less if those elements reacted in turn"]}, "run_times": ["structure search with the learned potential PET-MAD, 2 runs (130 to 231 atoms): 645 to 1,374 s each on 16 vCPUs (AMD EPYC).", "r²SCAN relaxation in our DFT code (231 atoms): 338 s on 16 vCPUs (AMD EPYC).", "r²SCAN single point in our DFT code (231 atoms): 659 s on 16 vCPUs (AMD EPYC)."]}